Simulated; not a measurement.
{"formula": "ZnGaAlTe4", "space_group": "I-4", "property": "Pockels effect", "method": {"name": "r²SCAN perturbation theory for χ⁽²⁾, the Raman tensors and the Born charges, and r²SCAN+rVV10 finite displacements for the vibrations at Γ, in a clamped cell at 0 K and at low optical frequency", "program": "The DFT code, with our own scripts for combining those by Veithen, Gonze and Ghosez's formula", "known_error": "In our tests on three crystals whose gaps in r²SCAN are under 1.5 eV, CdSe's r was 0.9 times the measured one, GaAs's 1.4 times, and CuCl's had the wrong sign."}, "notes": ["r is in Voigt's notation, with x, y and z along a, b and c. Symmetry gives the entries that aren't listed, and all change sign in the inverted crystal.", "Each largest value is over all polarisations of the light and directions of the field. The field's sense, which isn't given, is the one that makes r positive, and its parts' signs follow that.", "A field E changes the refractive index n by −n³rE/2.", "The values leave out spin–orbit coupling.", "The remaining notes are on the crystal's structure and ground state.", "The gap in r²SCAN+rVV10 is typically 20 to 30% too narrow, by our tests.", "With spin–orbit coupling a gap in r²SCAN+rVV10 is usually too narrow, so it needn't be nearer the real one than the gap without."], "values": {"largest_r_pm_per_V": 4.76, "largest_n3r_pm_per_V": 111, "largest_n3r_over_the_permittivity_along_the_field_pm_per_V": 10.5, "of_the_largest_r": {"light_polarised": "at θ = 56° from z and φ = −42° from x", "field": "at θ = 53° from z and φ = −41° from x", "electrons_part_pm_per_V": 4.6, "ions_part_pm_per_V": 0.17, "clamped_permittivity_along_the_field": 10.6, "vibrations_that_give_most": [{"frequency_cm-1": 96, "part_pm_per_V": 0.37, "kinetic_energy": "76% on Te and 23% on Ga"}, {"frequency_cm-1": 188, "part_pm_per_V": -0.15, "kinetic_energy": "51% on Ga, 31% on Te and 18% on Zn"}, {"frequency_cm-1": 62, "part_pm_per_V": 0.15, "kinetic_energy": "71% on Te and 19% on Zn"}]}, "r_pm_per_V": {"r63": -4.18, "r41": -4.05, "r51": 0.54, "r13": 0.49}, "electrons_parts_pm_per_V": {"r63": -3.99, "r41": -3.93, "r51": 0.49, "r13": 0.5}, "ions_parts_pm_per_V": {"r63": -0.19, "r41": -0.12, "r51": 0.05, "r13": -0.01}, "refractive_indices_for_light_polarised": {"across c": 2.848, "along c": 2.87}}, "structure": {"cell": {"a": 5.985, "c": 11.837}, "sites": [["Zn", "2a", 0, 0, 0], ["Ga", "2c", 0, 0.5, 0.25], ["Al", "2b", 0, 0, 0.5], ["Te", "8g", 0.2341, 0.263, 0.6328]], "relaxed_in": "r²SCAN+rVV10", "starting_structure": "a calculated one from the Open Quantum Materials Database"}, "ground_state": {"method": "r²SCAN+rVV10", "program": "dft", "energy_above_hull_meV_per_atom": 1, "magnetic_order": "none"}, "notes_on_the_results": {"notes": ["The electrons' response keeps r²SCAN's own gap, which is about 1.5 eV on its k-mesh, though a mesh can miss the band edges. The cell is clamped, as above its acoustic resonances, so the part that a piezoelectric strain adds is left out.", "The product n³r is largest for about the same light and field as r.", "The ratio of n³r to the clamped permittivity along the field is largest for about the same light and field as r."]}, "run_times": {"this_property": ["r²SCAN DFPT Raman tensors and χ⁽²⁾ with their ground state (7 atoms, 4×4×4 k-mesh, 6×6×6 k-mesh for the density and further k-points of its own for the field's response): 1.7 min on 16 vCPUs (AMD EPYC).", "r²SCAN+rVV10 finite-difference Γ-point phonons with their ground state (7 atoms, 75 k-points): 46 s on 16 vCPUs (Intel Xeon).", "r²SCAN DFPT permittivity and Born charges with their ground state (7 atoms, 75 k-points, 7×7×7 k-mesh for the density and further k-points of its own for the field's response): 31 s on 16 vCPUs (AMD EPYC).", "Together these used 48 vCPU-minutes."]}}